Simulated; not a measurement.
{"formula": "MgGa3Al", "space_group": "Cmce", "property": "electric field gradients and quadrupole couplings", "method": {"name": "r²SCAN", "program": "dft", "known_error": "In our tests on 74 crystals, 83 quadrupole couplings of various elements lay typically 10% from the measured ones, and within 25% four times in five, though small ones can be far off."}, "notes": ["The gradients are for atoms at rest. Vzz is the tensor's principal value of largest size. A coupling is the size of eQVzz/h, for the isotope's tabulated quadrupole moment Q (Stone, IAEA, INDC(NDS)-0833, 2021). A site's number counts its element's sites in the structure's order."], "caution": "Some of these results are doubtful; see the notes after them.", "structure": {"cell": {"a": 9.258, "b": 10.587, "c": 7.476}, "sites": [["Mg", "8f", 0, 0.2264, 0.1011], ["Ga", "8f", 0, 0.0373, 0.8356], ["Ga", "16g", 0.1666, 0.1071, 0.3926], ["Al", "8e", 0.25, 0.3612, 0.25]], "relaxed_in": "r²SCAN", "starting_structure": "a calculated one from the Alexandria database"}, "values": {"sites": {"Mg": {"Vzz_1e21_V_per_m2": -0.76, "asymmetry": 0.05, "isotope": "25Mg", "quadrupole_coupling_size_MHz": 3.65, "highest_NQR_line_MHz": 1.09}, "Ga1": {"Vzz_1e21_V_per_m2": -1.85, "asymmetry": 0.19, "isotope": "69Ga", "quadrupole_coupling_size_MHz": 7.66, "highest_NQR_line_MHz": 3.85}, "Ga2": {"Vzz_1e21_V_per_m2": -4.86, "asymmetry": 0.51, "isotope": "69Ga", "quadrupole_coupling_size_MHz": 20.1, "highest_NQR_line_MHz": 10.5}, "Al": {"Vzz_1e21_V_per_m2": -2.05, "asymmetry": 0.06, "Vzz_axis": "at 25° to its shortest bond (to Ga)", "isotope": "27Al", "quadrupole_coupling_size_MHz": 7.25, "highest_NQR_line_MHz": 2.17}}}, "ground_state": {"method": "r²SCAN", "program": "dft", "energy_above_hull_meV_per_atom": 112, "magnetic_order": "none"}, "notes_on_the_results": {"notes": ["Among the atoms of Al, Vzz lies along 2 different directions.", "By Löwdin's projections, Al's p orbital along the axis of Vzz holds 0.81 electrons, and the two across it 0.66 each on average. These counts move charge from anions to cations, so they compare only between sites with like neighbours, and to about 0.03 electron. In our tests an imbalance of under 0.2 electron followed the gradient poorly.", "At Mg, Ga1 and Ga2, a coarser mesh of k-points may change the gradient by up to a quarter, or by 0.04 × 10²¹ V/m² where it is small."]}, "run_times": {"this_property": ["r²SCAN single point with electric field gradients, 2 runs (20 atoms): 15 s (576 k-points) and 19 s (240 k-points) on 16 vCPUs.", "r²SCAN single point (20 atoms, 240 k-points): 11 s on 16 vCPUs (AMD EPYC).", "Together these used 12 vCPU-minutes."]}}